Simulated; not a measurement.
{"material": "amorphous CaO on InAlAs₂", "family": "amorphous insulators on silicon, germanium and other cubic channels", "design": {"channel": "InAlAs2", "host": "Ca", "guest": null, "share": 0.3, "nitrogen": 0}, "what": "one periodic stack of amorphous CaO and InAlAs₂(001), with two interfaces", "formula": "Al24Ca77In24As40O89", "method": "A stack is periodic, with two abrupt interfaces on InAlAs₂(001), and has no native oxide, interlayer, hydrogen or fixed charge. Both of the channel's faces end in Al and In. The insulator has just enough extra anions to take the electrons of the faces' cut bonds. The channel is an unstrained, ordered cell of eight atoms, and not a random alloy. The insulator was melted and quenched between the faces by the learned potential PET-MAD, with every mass set to 25 u, under restraints that keep the channel whole, its back bonds free of anions, the anions apart and the film unpolarised. Then r²SCAN relaxed it for up to about eight steps at one k-point, with the channel's inner planes held, and lined up the two sides by the potentials at their atoms. The insulator's edges are medians over 6 cells of the glass alone, which PET-MAD quenched and r²SCAN relaxed. They are from PBE0 with 1/ε∞ of exact exchange, in one snapshot of PET-MAD's zero-point and 300 K vibrations. The channel's edges are HSE06's at r²SCAN's lattice, with the valence edge raised as spin–orbit coupling raises r²SCAN's. The code is our DFT code, but for the channel's lattice and spin–orbit shift and the glass's ε∞, which are VASP's.", "check_against_measurements": {"summary": "This method failed its check, against internal photoemission from one group on 12 channels and photoemission from seven groups on silicon. Between channels, a change in the insulator's conduction edge over the channel's valence edge was 0.68 eV off (root mean square), where 0.5 was allowed and predicting no change gives 0.70. A change of insulator was 0.69 eV off for electrons, against 0.64, and 0.87 for holes, against 0.92. Without silica, both were about twice as far off as predicting no change. Against internal photoemission, the conduction edges of insulators other than silica lay 0.5 eV too low on silicon, on average, and 0.5 eV too high on germanium. Barriers for holes were 0.7 eV too high on average, and Al₂O₃'s and HfO₂'s on silicon 0.9 to 2.3 eV too high. Nine of the alloy channels weren't compared, SiGe among them. The channel's gap, which the barrier for electrons subtracts, is unchecked, as are the density, the permittivity and the bonds.", "properties": {}}, "caveats": ["The potential feels no long-range field, and it sets where the ions near the interface end up, and so the interface's dipole. Melting eight pairs again in r²SCAN moved their mean barriers by up to 0.7 eV, and the standard errors leave that out.", "A stack has a gap if r²SCAN gives it over 0.3 eV at its one k-point. The others are averaged in, and the mean is unsound if they are the majority.", "By our own rule, a cell is partly crystallised if its cations' strongest Bragg peak is over half a perfect crystal's. Glassy ones have 0.15 to 0.4 of it, and some lie between.", "The hybrid's gaps of these glasses can miss those of real films by about 2 eV either way. Silica's is 9.9 eV against a measured 8.9 (Afanas'ev and Stesmans, 2000)."], "this_stack": {"electron_barrier_ev": 1.472, "hole_barrier_ev": 1.934, "r2scan_gap_at_one_k_point_ev": 2.078}, "mean_of_all_stacks": {"electron_barrier_ev": 1.301, "hole_barrier_ev": 2.106, "percent_with_a_gap": 100.0}, "partly_crystallised": false, "strongest_bragg_peak_of_the_cations": 0.319, "mean_atom_of_the_channel_faces": {"bonds_to_insulator_anions": 2.062, "bonds_to_insulator_cations": 0.25, "bonds_along_the_face": 0.0, "share_with_under_four_bonds": 0.0}, "largest_force_left_ev_angstrom": 0.189, "quench_ps": 13.8, "structure_from_learned_potential": {"lattice_angstrom": [[11.771, 0.0, 0.0], [0.0, 11.771, 0.0], [0.0, 0.0, 37.088]], "sites_fractional": [["Al", 0.9844, 0.0124, 0.3997], ["In", 0.275, 0.2587, 0.393], ["Al", 0.0168, 0.5304, 0.3977], ["In", 0.2428, 0.7351, 0.3917], ["Al", 0.5438, 0.0135, 0.4024], ["In", 0.7222, 0.2339, 0.3953], ["Al", 0.4793, 0.4754, 0.4042], ["In", 0.7953, 0.788, 0.3942], ["As", 0.1117, 0.3724, 0.3609], ["As", 0.4045, 0.1179, 0.3585], ["As", 0.1182, 0.8911, 0.3595], ["As", 0.3999, 0.6227, 0.3596], ["As", 0.6077, 0.3808, 0.3585], ["As", 0.8827, 0.1349, 0.3568], ["As", 0.6238, 0.8764, 0.3581], ["As", 0.8909, 0.6306, 0.3552], ["Al", 0.0023, 0.2533, 0.3175], ["In", 0.2566, 0.0052, 0.3178], ["Al", 0.0069, 0.758, 0.3175], ["In", 0.251, 0.5002, 0.3192], ["Al", 0.5022, 0.251, 0.3173], ["In", 0.7529, 0.0037, 0.3166], ["Al", 0.5051, 0.7525, 0.3178], ["In", 0.7498, 0.5019, 0.3179], ["As", 0.1142, 0.125, 0.2777], ["As", 0.3858, 0.375, 0.2777], ["As", 0.1142, 0.625, 0.2777], ["As", 0.3858, 0.875, 0.2777], ["As", 0.6142, 0.125, 0.2777], ["As", 0.8858, 0.375, 0.2777], ["As", 0.6142, 0.625, 0.2777], ["As", 0.8858, 0.875, 0.2777], ["Al", 0.0, 0.0, 0.238], ["In", 0.25, 0.25, 0.238], ["Al", 0.0, 0.5, 0.238], ["In", 0.25, 0.75, 0.238], ["Al", 0.5, 0.0, 0.238], ["In", 0.75, 0.25, 0.238], ["Al", 0.5, 0.5, 0.238], ["In", 0.75, 0.75, 0.238], ["As", 0.1142, 0.375, 0.1984], ["As", 0.3858, 0.125, 0.1984], ["As", 0.1142, 0.875, 0.1984], ["As", 0.3858, 0.625, 0.1984], ["As", 0.6142, 0.375, 0.1984], ["As", 0.8858, 0.125, 0.1984], ["As", 0.6142, 0.875, 0.1984], ["As", 0.8858, 0.625, 0.1984], ["Al", 0.0, 0.25, 0.1587], ["In", 0.25, 0.0, 0.1587], ["Al", 0.0, 0.75, 0.1587], ["In", 0.25, 0.5, 0.1587], ["Al", 0.5, 0.25, 0.1587], ["In", 0.75, 0.0, 0.1587], ["Al", 0.5, 0.75, 0.1587], ["In", 0.75, 0.5, 0.1587], ["As", 0.1142, 0.125, 0.119], ["As", 0.3858, 0.375, 0.119], ["As", 0.1142, 0.625, 0.119], ["As", 0.3858, 0.875, 0.119], ["As", 0.6142, 0.125, 0.119], ["As", 0.8858, 0.375, 0.119], ["As", 0.6142, 0.625, 0.119], ["As", 0.8858, 0.875, 0.119], ["Al", 0.0019, 0.9985, 0.078], ["In", 0.2461, 0.2527, 0.0767], ["Al", 0.0075, 0.4916, 0.0788], ["In", 0.2487, 0.7531, 0.0773], ["Al", 0.4948, 0.004, 0.0787], ["In", 0.7581, 0.2422, 0.0802], ["Al", 0.5015, 0.5019, 0.0789], ["In", 0.7515, 0.7475, 0.0791], ["As", 0.1069, 0.3674, 0.0337], ["As", 0.3865, 0.132, 0.0355], ["As", 0.1123, 0.8736, 0.0327], ["As", 0.3951, 0.6342, 0.036], ["As", 0.6183, 0.3705, 0.042], ["As", 0.9046, 0.1339, 0.0382], ["As", 0.6047, 0.8694, 0.0406], ["As", 0.8955, 0.6207, 0.0409], ["Al", 0.9922, 0.2773, 0.972], ["In", 0.2635, 0.9937, 0.9941], ["Al", 0.0213, 0.7079, 0.9947], ["In", 0.2443, 0.5137, 0.0031], ["Al", 0.5361, 0.2371, 0.9979], ["In", 0.741, 0.0159, 0.0133], ["Al", 0.4737, 0.7828, 0.9928], ["In", 0.7765, 0.472, 0.0059], ["O", 0.7768, 0.31, 0.443], ["Ca", 0.98, 0.2751, 0.7663], ["O", 0.261, 0.7496, 0.5526], ["O", 0.4408, 0.626, 0.714], ["Ca", 0.7452, 0.7421, 0.9589], ["Ca", 0.3686, 0.2474, 0.8378], ["Ca", 0.0954, 0.6989, 0.4644], ["O", 0.6333, 0.1331, 0.9848], ["O", 0.0183, 0.0546, 0.5237], ["Ca", 0.2447, 0.5971, 0.6835], ["O", 0.7581, 0.5572, 0.4987], ["O", 0.6291, 0.3723, 0.7438], ["Ca", 0.9306, 0.7294, 0.7293], ["Ca", 0.699, 0.0578, 0.5648], ["Ca", 0.9176, 0.5356, 0.8366], ["Ca", 0.8235, 0.4702, 0.675], ["O", 0.4019, 0.9, 0.9761], ["O", 0.3771, 0.3823, 0.4182], ["Ca", 0.7564, 0.7633, 0.8308], ["Ca", 0.3811, 0.0827, 0.5292], ["O", 0.6094, 0.8349, 0.6969], ["Ca", 0.7537, 0.7282, 0.67], ["Ca", 0.7625, 0.2011, 0.9416], ["Ca", 0.9069, 0.9165, 0.5595], ["Ca", 0.3001, 0.357, 0.6439], ["Ca", 0.8143, 0.6312, 0.5902], ["Ca", 0.9522, 0.7451, 0.8969], ["Ca", 0.5717, 0.788, 0.5744], ["O", 0.0531, 0.8662, 0.5937], ["O", 0.2723, 0.7787, 0.4456], ["O", 0.2216, 0.0592, 0.9439], ["Ca", 0.59, 0.7087, 0.7439], ["Ca", 0.5278, 0.98, 0.7353], ["Ca", 0.2547, 0.0848, 0.7772], ["O", 0.1568, 0.1861, 0.6405], ["O", 0.4976, 0.3045, 0.9584], ["Ca", 0.2498, 0.3356, 0.7305], ["Ca", 0.2921, 0.9767, 0.4375], ["O", 0.1938, 0.8979, 0.7911], ["O", 0.7263, 0.2411, 0.5471], ["Ca", 0.026, 0.2839, 0.6785], ["O", 0.4556, 0.8673, 0.8694], ["O", 0.5146, 0.1999, 0.5025], ["O", 0.7573, 0.0108, 0.5029], ["O", 0.6361, 0.0857, 0.6214], ["Ca", 0.6362, 0.4513, 0.849], ["O", 0.9784, 0.8016, 0.5063], ["O", 0.539, 0.7515, 0.4988], ["Ca", 0.242, 0.0958, 0.6879], ["O", 0.0221, 0.0959, 0.4366], ["Ca", 0.7529, 0.2113, 0.8168], ["O", 0.6177, 0.1036, 0.7828], ["Ca", 0.1535, 0.9352, 0.5421], ["O", 0.7595, 0.7919, 0.56], ["Ca", 0.0218, 0.0412, 0.6324], ["O", 0.9455, 0.4874, 0.4359], ["O", 0.9819, 0.9553, 0.9007], ["Ca", 0.549, 0.253, 0.8975], ["O", 0.6557, 0.3684, 0.655], ["O", 0.9258, 0.8819, 0.7622], ["O", 0.5441, 0.5329, 0.8928], ["O", 0.6338, 0.109, 0.4229], ["O", 0.9684, 0.5474, 0.8956], ["Ca", 0.9588, 0.9562, 0.9619], ["O", 0.8792, 0.0812, 0.5906], ["O", 0.8942, 0.3685, 0.7219], ["Ca", 0.0482, 0.4955, 0.6195], ["O", 0.3677, 0.0554, 0.8292], ["O", 0.7484, 0.7697, 0.8949], ["Ca", 0.2037, 0.8549, 0.7308], ["Ca", 0.4909, 0.7216, 0.6612], ["O", 0.5291, 0.9702, 0.5492], ["Ca", 0.725, 0.9905, 0.6679], ["Ca", 0.7953, 0.2258, 0.6264], ["Ca", 0.5848, 0.9472, 0.4913], ["O", 0.963, 0.5421, 0.5645], ["Ca", 0.0786, 0.1252, 0.9119], ["O", 0.9014, 0.6273, 0.6439], ["Ca", 0.0163, 0.884, 0.8135], ["O", 0.6216, 0.1052, 0.7013], ["O", 0.11, 0.7071, 0.7093], ["O", 0.6179, 0.0734, 0.9003], ["O", 0.1682, 0.4249, 0.6819], ["O", 0.9039, 0.9032, 0.418], ["Ca", 0.4584, 0.021, 0.6051], ["O", 0.4817, 0.931, 0.4359], ["O", 0.5555, 0.2846, 0.8334], ["Ca", 0.5703, 0.4885, 0.6148], ["Ca", 0.5353, 0.7359, 0.4354], ["O", 0.9443, 0.7279, 0.8363], ["Ca", 0.0781, 0.6861, 0.5525], ["O", 0.1181, 0.6267, 0.4084], ["Ca", 0.5371, 0.2934, 0.5567], ["O", 0.0123, 0.3078, 0.5007], ["O", 0.2095, 0.4156, 0.5885], ["O", 0.1847, 0.6605, 0.627], ["O", 0.1196, 0.5702, 0.5044], ["O", 0.3041, 0.4668, 0.9522], ["Ca", 0.968, 0.0148, 0.7171], ["Ca", 0.3762, 0.8661, 0.8135], ["Ca", 0.752, 0.5172, 0.4395], ["O", 0.7629, 0.9486, 0.9593], ["Ca", 0.1627, 0.4072, 0.5304], ["Ca", 0.5397, 0.213, 0.6591], ["O", 0.9403, 0.7651, 0.9606], ["O", 0.1191, 0.615, 0.9776], ["Ca", 0.0356, 0.7719, 0.6539], ["Ca", 0.9644, 0.2945, 0.4413], ["Ca", 0.5126, 0.252, 0.7696], ["Ca", 0.8111, 0.4694, 0.9203], ["Ca", 0.7613, 0.9778, 0.7741], ["O", 0.7327, 0.3217, 0.8939], ["O", 0.5644, 0.8511, 0.7858], ["Ca", 0.1382, 0.1512, 0.4877], ["O", 0.5511, 0.7427, 0.9556], ["O", 0.86, 0.1367, 0.7642], ["O", 0.9436, 0.1483, 0.9529], ["Ca", 0.2511, 0.8373, 0.6078], ["Ca", 0.3515, 0.0171, 0.8909], ["O", 0.641, 0.6608, 0.622], ["O", 0.7676, 0.9685, 0.8335], ["Ca", 0.7832, 0.7443, 0.5007], ["O", 0.8799, 0.8638, 0.6817], ["O", 0.2688, 0.2478, 0.5217], ["Ca", 0.5177, 0.4509, 0.7003], ["O", 0.7049, 0.5516, 0.9623], ["O", 0.2667, 0.1715, 0.4414], ["Ca", 0.7864, 0.9622, 0.8927], ["O", 0.3402, 0.997, 0.7311], ["O", 0.8714, 0.3664, 0.8076], ["Ca", 0.6945, 0.1962, 0.4859], ["O", 0.7355, 0.5805, 0.8164], ["O", 0.7244, 0.7237, 0.4404], ["Ca", 0.9245, 0.9719, 0.477], ["O", 0.1018, 0.3079, 0.9414], ["O", 0.3963, 0.2948, 0.6943], ["O", 0.8686, 0.3616, 0.9698], ["Ca", 0.5081, 0.5043, 0.9501], ["O", 0.4376, 0.8361, 0.6177], ["Ca", 0.3173, 0.5758, 0.5901], ["O", 0.7616, 0.6214, 0.721], ["Ca", 0.2403, 0.2087, 0.5865], ["Ca", 0.7733, 0.4744, 0.7633], ["O", 0.2735, 0.9725, 0.4958], ["O", 0.3553, 0.208, 0.8955], ["O", 0.5065, 0.4858, 0.5565], ["Ca", 0.3807, 0.2869, 0.4725], ["O", 0.5485, 0.5376, 0.4405], ["O", 0.4253, 0.2263, 0.6045], ["Ca", 0.5522, 0.7223, 0.8946], ["Ca", 0.3001, 0.2705, 0.9485], ["Ca", 0.9344, 0.4891, 0.5071], ["O", 0.2772, 0.0218, 0.5785], ["O", 0.9206, 0.3627, 0.6349], ["Ca", 0.571, 0.0103, 0.8354], ["Ca", 0.3475, 0.7907, 0.5025], ["O", 0.4103, 0.5255, 0.6421], ["O", 0.8813, 0.1283, 0.6743], ["O", 0.3191, 0.2703, 0.7814], ["Ca", 0.7539, 0.2259, 0.7208], ["O", 0.1235, 0.9507, 0.68], ["Ca", 0.9194, 0.205, 0.5461], ["Ca", 0.5724, 0.5601, 0.5057], ["O", 0.1255, 0.1825, 0.7311], ["Ca", 0.1195, 0.4957, 0.9295], ["Ca", 0.5712, 0.978, 0.9495]]}, "structure_after_r2scan": {"lattice_angstrom": [[11.771, 0.0, 0.0], [0.0, 11.771, 0.0], [0.0, 0.0, 37.088]], "sites_fractional": [["Al", 0.9769, 0.0103, 0.3997], ["In", 0.2677, 0.2572, 0.3924], ["Al", 0.0096, 0.5279, 0.3974], ["In", 0.235, 0.7302, 0.3928], ["Al", 0.535, 0.0131, 0.402], ["In", 0.7149, 0.2321, 0.3957], ["Al", 0.4706, 0.4743, 0.4039], ["In", 0.788, 0.7852, 0.3942], ["As", 0.1069, 0.3716, 0.3603], ["As", 0.4001, 0.1192, 0.3579], ["As", 0.1144, 0.8889, 0.36], ["As", 0.3943, 0.6231, 0.3595], ["As", 0.6033, 0.3804, 0.3586], ["As", 0.878, 0.1359, 0.3572], ["As", 0.6189, 0.8762, 0.358], ["As", 0.8874, 0.6312, 0.3549], ["Al", 0.9994, 0.2512, 0.3173], ["In", 0.2541, 0.0027, 0.3181], ["Al", 0.0053, 0.757, 0.3176], ["In", 0.2486, 0.4984, 0.3192], ["Al", 0.5008, 0.2503, 0.3172], ["In", 0.751, 0.002, 0.3169], ["Al", 0.503, 0.7514, 0.3179], ["In", 0.748, 0.5, 0.3181], ["As", 0.1142, 0.125, 0.2777], ["As", 0.3858, 0.375, 0.2777], ["As", 0.1142, 0.625, 0.2777], ["As", 0.3858, 0.875, 0.2777], ["As", 0.6142, 0.125, 0.2777], ["As", 0.8858, 0.375, 0.2777], ["As", 0.6142, 0.625, 0.2777], ["As", 0.8858, 0.875, 0.2777], ["Al", 0.0, 0.0, 0.238], ["In", 0.25, 0.25, 0.238], ["Al", 0.0, 0.5, 0.238], ["In", 0.25, 0.75, 0.238], ["Al", 0.5, 0.0, 0.238], ["In", 0.75, 0.25, 0.238], ["Al", 0.5, 0.5, 0.238], ["In", 0.75, 0.75, 0.238], ["As", 0.1142, 0.375, 0.1984], ["As", 0.3858, 0.125, 0.1984], ["As", 0.1142, 0.875, 0.1984], ["As", 0.3858, 0.625, 0.1984], ["As", 0.6142, 0.375, 0.1984], ["As", 0.8858, 0.125, 0.1984], ["As", 0.6142, 0.875, 0.1984], ["As", 0.8858, 0.625, 0.1984], ["Al", 0.0, 0.25, 0.1587], ["In", 0.25, 0.0, 0.1587], ["Al", 0.0, 0.75, 0.1587], ["In", 0.25, 0.5, 0.1587], ["Al", 0.5, 0.25, 0.1587], ["In", 0.75, 0.0, 0.1587], ["Al", 0.5, 0.75, 0.1587], ["In", 0.75, 0.5, 0.1587], ["As", 0.1142, 0.125, 0.119], ["As", 0.3858, 0.375, 0.119], ["As", 0.1142, 0.625, 0.119], ["As", 0.3858, 0.875, 0.119], ["As", 0.6142, 0.125, 0.119], ["As", 0.8858, 0.375, 0.119], ["As", 0.6142, 0.625, 0.119], ["As", 0.8858, 0.875, 0.119], ["Al", 0.0005, 0.9979, 0.0777], ["In", 0.2477, 0.2509, 0.0772], ["Al", 0.0071, 0.4914, 0.0783], ["In", 0.2458, 0.7547, 0.0771], ["Al", 0.4947, 0.0025, 0.0788], ["In", 0.7549, 0.2442, 0.0806], ["Al", 0.5009, 0.5019, 0.0789], ["In", 0.7528, 0.7458, 0.0797], ["As", 0.1099, 0.3652, 0.0343], ["As", 0.3844, 0.1286, 0.0372], ["As", 0.1094, 0.8729, 0.0322], ["As", 0.3888, 0.63, 0.0379], ["As", 0.618, 0.3734, 0.0419], ["As", 0.8979, 0.1326, 0.0402], ["As", 0.6003, 0.8596, 0.0421], ["As", 0.8951, 0.6217, 0.0413], ["Al", 0.0121, 0.284, 0.9745], ["In", 0.2619, 0.995, 0.9936], ["Al", 0.0162, 0.706, 0.9939], ["In", 0.2425, 0.5127, 0.001], ["Al", 0.5284, 0.2376, 0.9999], ["In", 0.7355, 0.0082, 0.0167], ["Al", 0.4678, 0.7729, 0.995], ["In", 0.7795, 0.4728, 0.0055], ["O", 0.766, 0.3086, 0.4437], ["Ca", 0.9572, 0.273, 0.7648], ["O", 0.2441, 0.7476, 0.5517], ["O", 0.4231, 0.6235, 0.7135], ["Ca", 0.7371, 0.7323, 0.956], ["Ca", 0.392, 0.2318, 0.8319], ["Ca", 0.0817, 0.6966, 0.4645], ["O", 0.6254, 0.1302, 0.9903], ["O", 0.0055, 0.0521, 0.5225], ["Ca", 0.2243, 0.5969, 0.6831], ["O", 0.7439, 0.5555, 0.4987], ["O", 0.6117, 0.3624, 0.7426], ["Ca", 0.9078, 0.7298, 0.7276], ["Ca", 0.6816, 0.0548, 0.5648], ["Ca", 0.8997, 0.5378, 0.8345], ["Ca", 0.8059, 0.4721, 0.6729], ["O", 0.3984, 0.8923, 0.9795], ["O", 0.3717, 0.3777, 0.4182], ["Ca", 0.7396, 0.7645, 0.8306], ["Ca", 0.3648, 0.0788, 0.5306], ["O", 0.5898, 0.832, 0.6949], ["Ca", 0.7343, 0.7283, 0.6674], ["Ca", 0.7849, 0.1912, 0.9585], ["Ca", 0.891, 0.9142, 0.5585], ["Ca", 0.2811, 0.3559, 0.6436], ["Ca", 0.7956, 0.6295, 0.589], ["Ca", 0.9356, 0.7461, 0.8956], ["Ca", 0.5541, 0.7836, 0.5725], ["O", 0.0367, 0.8645, 0.593], ["O", 0.2614, 0.7766, 0.4464], ["O", 0.2357, 0.0651, 0.9432], ["Ca", 0.575, 0.7035, 0.7429], ["Ca", 0.5042, 0.964, 0.7336], ["Ca", 0.2382, 0.0819, 0.7774], ["O", 0.139, 0.1867, 0.64], ["O", 0.4895, 0.3011, 0.9601], ["Ca", 0.2327, 0.3355, 0.7312], ["Ca", 0.2809, 0.9728, 0.4369], ["O", 0.1674, 0.899, 0.7886], ["O", 0.7089, 0.2393, 0.5473], ["Ca", 0.009, 0.2855, 0.6777], ["O", 0.4254, 0.8445, 0.8653], ["O", 0.5044, 0.1807, 0.5015], ["O", 0.7447, 0.0088, 0.5033], ["O", 0.6178, 0.0806, 0.6212], ["Ca", 0.6, 0.4723, 0.8427], ["O", 0.9632, 0.7999, 0.5064], ["O", 0.5293, 0.7511, 0.4988], ["Ca", 0.2198, 0.0974, 0.6878], ["O", 0.0106, 0.0938, 0.437], ["Ca", 0.7152, 0.2208, 0.8092], ["O", 0.5844, 0.0995, 0.7827], ["Ca", 0.1376, 0.9318, 0.5412], ["O", 0.7425, 0.7919, 0.56], ["Ca", 0.0022, 0.0399, 0.6316], ["O", 0.9345, 0.4848, 0.4349], ["O", 0.9668, 0.962, 0.9014], ["Ca", 0.5584, 0.2371, 0.9001], ["O", 0.6393, 0.3641, 0.6539], ["O", 0.8996, 0.8814, 0.7608], ["O", 0.5411, 0.5415, 0.8923], ["O", 0.6258, 0.1071, 0.423], ["O", 0.9581, 0.5453, 0.8937], ["Ca", 0.9513, 0.9532, 0.9613], ["O", 0.863, 0.0799, 0.5891], ["O", 0.8763, 0.3693, 0.7199], ["Ca", 0.0298, 0.4948, 0.6178], ["O", 0.3543, 0.0429, 0.8271], ["O", 0.7346, 0.7784, 0.895], ["Ca", 0.1811, 0.8562, 0.729], ["Ca", 0.4731, 0.7144, 0.6599], ["O", 0.5121, 0.9652, 0.5498], ["Ca", 0.703, 0.9918, 0.6682], ["Ca", 0.7796, 0.2269, 0.6235], ["Ca", 0.567, 0.9547, 0.4913], ["O", 0.9438, 0.5425, 0.5643], ["Ca", 0.0816, 0.1235, 0.9132], ["O", 0.8837, 0.6278, 0.6425], ["Ca", 0.9925, 0.8857, 0.8116], ["O", 0.5912, 0.1077, 0.7021], ["O", 0.088, 0.707, 0.7083], ["O", 0.5646, 0.0393, 0.8991], ["O", 0.1529, 0.4236, 0.6821], ["O", 0.8983, 0.8992, 0.4177], ["Ca", 0.4402, 0.0127, 0.6053], ["O", 0.4712, 0.9301, 0.4351], ["O", 0.5698, 0.2902, 0.841], ["Ca", 0.5527, 0.4831, 0.6128], ["Ca", 0.5271, 0.7358, 0.4354], ["O", 0.9267, 0.7287, 0.8356], ["Ca", 0.0608, 0.6843, 0.5521], ["O", 0.1127, 0.6204, 0.4097], ["Ca", 0.5177, 0.2887, 0.5546], ["O", 0.0018, 0.3057, 0.5007], ["O", 0.1928, 0.4141, 0.5876], ["O", 0.1666, 0.6577, 0.6264], ["O", 0.1015, 0.5679, 0.5046], ["O", 0.3049, 0.475, 0.9504], ["Ca", 0.9441, 0.0138, 0.7159], ["Ca", 0.3452, 0.8564, 0.8126], ["Ca", 0.7411, 0.5157, 0.4393], ["O", 0.7582, 0.9626, 0.9602], ["Ca", 0.1549, 0.4047, 0.5286], ["Ca", 0.5204, 0.2115, 0.6557], ["O", 0.9317, 0.7623, 0.9604], ["O", 0.1139, 0.6124, 0.9769], ["Ca", 0.0155, 0.7711, 0.6525], ["Ca", 0.9536, 0.2932, 0.4413], ["Ca", 0.4862, 0.2204, 0.7474], ["Ca", 0.8166, 0.4412, 0.9202], ["Ca", 0.7374, 0.9796, 0.773], ["O", 0.7425, 0.2741, 0.9093], ["O", 0.546, 0.8457, 0.7836], ["Ca", 0.1275, 0.1481, 0.4869], ["O", 0.5431, 0.726, 0.9581], ["O", 0.834, 0.1368, 0.7596], ["O", 0.974, 0.1454, 0.9613], ["Ca", 0.2325, 0.834, 0.6069], ["Ca", 0.3628, 0.0174, 0.89], ["O", 0.6225, 0.6546, 0.6206], ["O", 0.7485, 0.9626, 0.8323], ["Ca", 0.7649, 0.7438, 0.5005], ["O", 0.8584, 0.8649, 0.6802], ["O", 0.2617, 0.2455, 0.5206], ["Ca", 0.5021, 0.4513, 0.6991], ["O", 0.7117, 0.5413, 0.9595], ["O", 0.2556, 0.167, 0.4401], ["Ca", 0.7663, 0.9747, 0.8918], ["O", 0.3205, 0.9977, 0.7296], ["O", 0.8551, 0.3704, 0.8054], ["Ca", 0.6842, 0.1926, 0.4856], ["O", 0.7174, 0.5853, 0.8115], ["O", 0.7159, 0.7203, 0.4399], ["Ca", 0.9115, 0.9684, 0.4765], ["O", 0.1059, 0.3175, 0.9395], ["O", 0.3817, 0.291, 0.6941], ["O", 0.8829, 0.3603, 0.9744], ["Ca", 0.5099, 0.5037, 0.9491], ["O", 0.4191, 0.8272, 0.6162], ["Ca", 0.3006, 0.5743, 0.5897], ["O", 0.74, 0.6165, 0.7176], ["Ca", 0.2227, 0.2063, 0.5861], ["Ca", 0.7555, 0.472, 0.7605], ["O", 0.2597, 0.9721, 0.4955], ["O", 0.3568, 0.213, 0.8903], ["O", 0.4878, 0.4809, 0.5547], ["Ca", 0.3748, 0.2749, 0.4708], ["O", 0.5385, 0.5372, 0.4403], ["O", 0.4083, 0.2221, 0.6028], ["Ca", 0.5347, 0.7287, 0.8959], ["Ca", 0.3026, 0.2762, 0.9424], ["Ca", 0.9206, 0.4865, 0.5075], ["O", 0.2594, 0.0183, 0.5789], ["O", 0.9037, 0.3627, 0.6339], ["Ca", 0.5501, 0.9865, 0.8316], ["Ca", 0.336, 0.7908, 0.5027], ["O", 0.3945, 0.5206, 0.6415], ["O", 0.8587, 0.129, 0.6724], ["O", 0.3187, 0.2599, 0.7776], ["Ca", 0.7391, 0.2294, 0.715], ["O", 0.1013, 0.9522, 0.6796], ["Ca", 0.9036, 0.1996, 0.544], ["Ca", 0.5574, 0.5573, 0.5046], ["O", 0.1063, 0.1861, 0.731], ["Ca", 0.1194, 0.5029, 0.9261], ["Ca", 0.561, 0.9803, 0.9548]]}, "definitions": "The barrier for holes is the channel's valence edge less the insulator's, and that for electrons is the insulator's conduction edge less the channel's. By our own rule, the glass's valence edge passes over one filled level for every 20 anions, which in oxides usually puts it 0.2 to 0.7 eV under the highest, and with nitrogen can put it further. Its conduction edge passes over up to as many empty levels that are spread over fewer than ten atoms.", "run_times": ["r²SCAN and HSE06 on the channel's crystal in our DFT code (8 atoms): 322 s on 16 vCPUs (Intel Xeon).", "melt, quench and vibrations of the glass with PET-MAD, 6 runs (112 atoms): 1,870 to 2,284 s each on 4 vCPUs (AMD EPYC).", "r²SCAN relaxation of the glass in our DFT code, 6 runs (112 atoms): 133 to 741 s each on 16 vCPUs (AMD EPYC).", "levels of the glass in our DFT code, once with HSE06 and twice with dielectric-dependent PBE0, 6 runs (112 atoms): 326 to 710 s each on 16 vCPUs (AMD EPYC, Intel Xeon).", "melt and quench of the insulator on the channel with PET-MAD, 10 runs (254 atoms): 543 to 1,262 s each on 16 vCPUs (AMD EPYC, Intel Xeon).", "r²SCAN relaxation of the stack in our DFT code, 10 runs (254 atoms): 312 to 1,123 s each on 16 vCPUs (AMD EPYC, Intel Xeon)."]}